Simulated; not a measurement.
{"material": "amorphous SiO₂/largely crystalline HfO₂ with an oxide layer of 75% Al and 25% Y", "family": "dipole layers between amorphous silica and largely crystalline hafnia", "design": {"dopant": "Al", "codopant": "Y", "share": 25}, "added_cations_1e14_per_cm2": {"Al": 5.44, "Y": 1.81}, "method": "Learned potentials made this structure. NEP89 quenched the two films, and PET-MAD relaxed them, and then, with every mass set to 25 u, melted the middle of the stack at 5000 K, held it at 3200 K for 4.5 ps, cooled it to 1400 K in 9 ps and then to 100 K, and relaxed it. r²SCAN at 500 eV (PAW, Γ point, dipole correction) then relaxed it for up to 12 steps, towards 0.12 eV/Å. Atoms tagged 0 stayed where the potentials put them, and those tagged 2 moved as one body. The undoped stacks' and crystalline oxides' values were calculated beforehand in the DFT code, with the same PAW files. A threshold shift is the vacuum step of a blank, which is the same stack with a layer of HfO₂, less this stack's.", "check_against_measurements": "This method missed its check: for six elements, differences between mean shifts were 0.32 V off, where 0.25 was allowed and predicting no change gives 0.44. That supports a large change's direction, and not its size. The other quantities are unchecked. Measured with Al alone, in other stacks: +40 mV for each 10¹⁴/cm² (Suarez-Segovia et al., IEEE Electron Device Letters), and +0.12 V for 0.56 nm of its oxide (Zheng et al., IEEE Transactions on Electron Devices, 2022). Measured with Y alone, in other stacks: −0.14 V for 0.1 nm of its oxide, and −0.22 V for 0.7 nm (Zheng et al., IEEE Transactions on Electron Devices, 2022).", "limits": "There is no silicon channel, gate metal or fixed charge, and the layer was put at the interface by hand. The potentials have no explicit long-range electrostatics. PET-MAD's energies favour large dipoles more than r²SCAN's do, so it probably exaggerates differences between layers. The slab's free faces can set its gap. The melt's height is fixed by an assumed volume for each oxide, which the added thickness mostly repeats.", "note": "This is one small glass. Its step scatters from glass to glass by 0.6 to 1.2 V, depending on the layer, so only the mean of many is a prediction. A state's shares are as the DFT code divides it among the atoms, and another division would give other shares.", "zero_of_the_shifts": "The blank only adds HfO₂ to HfO₂, which should shift nothing, yet its vacuum step lies 0.26 ± 0.05 V from that of the stack with no layer, for an unknown cause. So the zero of these shifts is unsure by about that much, and those from the blank were mostly more negative than the measured ones. This layer's mean shift is negative from the blank and positive from the stack with no layer, so the calculation doesn't show which way it moves a threshold.", "threshold_shift_of_all_cells_V": {"mean": -0.074, "standard_error": 0.081, "cells": 128, "mean_from_the_stack_with_no_layer": 0.19}, "r2SCAN": {"vacuum_step_hafnia_less_silica_eV": -2.43, "slab_gap_eV": 3.353, "highest_filled_state_shares": {"Si": 0.04, "O": 0.94, "Hf": 0.0, "Al": 0.02, "Y": 0.0}, "lowest_empty_state_shares": {"Si": 0.0, "O": 0.38, "Hf": 0.62, "Al": 0.0, "Y": 0.0}, "threshold_shift_V": 1.034, "largest_force_left_eV_per_angstrom": 0.069, "dopants": {"Al": {"effective_coordination_number": 4.24, "oxygen_bond_angstrom": 1.805, "share_of_its_oxygens_on_Si": 0.46, "share_of_its_oxygens_on_Hf": 0.58}, "Y": {"effective_coordination_number": 4.95, "oxygen_bond_angstrom": 2.266, "share_of_its_oxygens_on_Si": 0.36, "share_of_its_oxygens_on_Hf": 0.64}}, "Si_O_Si_bridges": 42, "oxygens_on_one_Si": 12, "O_O_bonds": 0}, "structure_from_the_learned_potentials": {"cell_angstrom": [10.5, 10.5, 28.0], "elements": "Si O O Si O O O O O O O O O O Si O O O O Si O Si O Si O O O Si O O Si O Si Si O O O O O Si O O Si Si Si Si Si O O O O O O Si Si O O O Si Si Si Si O O O O O O Si Si O O O O Hf O O Hf Hf O O Hf O O O O O Hf Hf O O Hf Hf O O Hf O O O O O Hf O O O Hf Hf Hf O O Hf O O O Hf O O O O O O O O Hf O Hf Hf Hf Hf O O O O O O O O Hf Hf Hf Hf O O O O Al Al Al O Al Y O O O O O Al O O O Al O O Y", "tags": "10011111001101001000000010101101100110010001010000011001001111001111100122122122222111111222112121112121222112121222112211221121211122121222111111111111111111111111", "positions_angstrom": [[5.076, 4.705, 9.489], [6.033, 1.217, 6.064], [3.886, 8.082, 8.38], [0.414, 4.512, 11.077], [9.289, 0.579, 12.329], [1.358, 7.896, 9.429], [9.963, 0.749, 9.681], [6.177, 3.524, 9.619], [4.447, 2.524, 7.791], [1.002, 2.716, 5.028], [3.735, 1.036, 12.388], [7.614, 2.092, 11.187], [8.086, 0.843, 7.75], [1.201, 1.036, 11.754], [3.244, 1.565, 8.321], [6.092, 9.52, 7.596], [10.122, 5.724, 11.863], [9.304, 9.105, 7.799], [6.905, 5.936, 5.793], [1.547, 9.244, 5.631], [5.449, 5.414, 8.043], [9.769, 4.477, 8.26], [0.288, 3.91, 7.16], [2.596, 6.413, 5.754], [6.788, 10.166, 12.144], [10.462, 9.365, 5.352], [7.998, 9.653, 9.932], [6.982, 0.121, 6.767], [0.959, 6.63, 13.877], [1.85, 4.355, 11.744], [2.14, 1.703, 5.642], [5.159, 5.632, 10.927], [2.412, 6.918, 13.194], [4.805, 9.402, 8.568], [7.857, 9.764, 5.698], [8.708, 3.485, 9.069], [2.408, 7.177, 11.609], [8.753, 5.523, 7.57], [1.642, 5.239, 5.156], [2.712, 0.751, 11.208], [5.622, 3.816, 5.892], [9.032, 7.354, 5.735], [8.516, 5.862, 6.006], [7.65, 1.01, 12.368], [4.952, 2.414, 6.24], [10.278, 1.425, 11.14], [9.152, 8.893, 6.164], [4.192, 6.049, 5.735], [2.104, 0.169, 5.09], [2.278, 7.878, 5.049], [9.487, 4.816, 5.145], [2.836, 1.673, 9.871], [0.439, 8.902, 11.714], [5.515, 5.344, 6.407], [2.284, 7.912, 8.132], [5.394, 9.407, 10.067], [2.138, 6.531, 7.309], [2.01, 1.713, 7.278], [8.891, 10.352, 8.798], [1.715, 8.454, 10.893], [9.96, 6.486, 13.259], [7.63, 3.522, 10.31], [3.814, 0.082, 8.158], [1.738, 9.137, 7.235], [0.246, 4.924, 9.503], [6.688, 8.541, 16.976], [3.61, 4.216, 9.861], [2.742, 9.692, 10.748], [6.778, 9.131, 10.853], [0.465, 4.179, 5.57], [3.65, 2.209, 5.293], [3.465, 5.714, 13.364], [7.264, 10.157, 22.906], [2.016, 3.146, 22.924], [7.52, 8.393, 18.881], [2.016, 10.15, 22.911], [4.459, 6.643, 22.972], [2.316, 8.292, 18.849], [5.888, 3.146, 21.432], [9.703, 3.15, 22.97], [7.263, 3.153, 22.9], [0.643, 10.151, 21.44], [9.705, 6.653, 22.963], [8.521, 0.45, 16.209], [9.003, 5.644, 14.26], [0.649, 1.277, 17.366], [8.538, 3.456, 18.512], [4.978, 4.899, 14.554], [7.195, 4.912, 18.751], [2.016, 6.653, 22.922], [4.459, 3.14, 22.967], [0.645, 3.152, 21.448], [1.93, 4.922, 18.874], [9.082, 3.025, 15.749], [10.028, 4.9, 21.154], [5.457, 10.25, 17.38], [2.052, 8.398, 20.96], [3.963, 1.048, 18.073], [4.094, 8.62, 17.877], [5.918, 3.333, 19.262], [7.3, 8.4, 20.955], [9.869, 6.814, 17.61], [10.027, 8.402, 21.148], [5.582, 4.992, 17.363], [2.055, 4.903, 20.967], [8.558, 8.401, 22.537], [3.308, 1.393, 22.545], [4.894, 3.016, 17.497], [0.86, 6.787, 19.222], [7.302, 4.908, 20.951], [2.125, 1.45, 18.814], [4.459, 10.143, 22.97], [8.553, 6.531, 19.058], [9.705, 10.151, 22.963], [8.555, 1.401, 22.534], [7.299, 1.401, 20.948], [1.566, 8.476, 16.964], [6.026, 6.793, 19.155], [10.027, 1.404, 21.15], [4.772, 1.394, 21.148], [3.296, 6.331, 18.559], [0.815, 3.098, 19.313], [4.777, 4.897, 21.157], [3.308, 8.393, 22.546], [3.068, 3.404, 18.287], [3.305, 8.504, 15.772], [8.555, 4.9, 22.537], [10.134, 9.921, 16.482], [5.889, 10.146, 21.437], [9.513, 7.946, 16.009], [4.43, 6.823, 15.933], [1.497, 10.096, 19.278], [2.052, 1.405, 20.96], [4.776, 8.394, 21.154], [9.383, 8.861, 18.282], [7.265, 6.652, 22.916], [9.162, 7.96, 13.337], [0.646, 6.651, 21.445], [5.894, 6.647, 21.442], [3.311, 4.894, 22.55], [10.096, 3.067, 17.519], [6.248, 9.978, 19.225], [2.903, 8.272, 13.91], [6.154, 1.567, 16.6], [7.15, 1.456, 13.852], [8.25, 4.536, 15.341], [4.85, 6.657, 17.726], [7.639, 1.867, 15.555], [4.142, 3.294, 15.597], [10.127, 9.493, 13.09], [4.76, 1.733, 14.041], [6.361, 6.164, 13.671], [4.696, 3.677, 12.945], [8.184, 5.686, 16.719], [6.988, 7.665, 11.388], [4.424, 10.113, 15.566], [6.621, 6.039, 11.852], [7.699, 4.761, 11.33], [10.137, 3.03, 11.27], [0.212, 10.012, 14.624], [3.609, 4.588, 11.658], [6.73, 3.736, 15.084], [0.467, 4.932, 17.393], [7.634, 7.494, 15.045]]}, "structure_after_r2SCAN": {"cell_angstrom": [10.5, 10.5, 28.0], "elements": "Si O O Si O O O O O O O O O O Si O O O O Si O Si O Si O O O Si O O Si O Si Si O O O O O Si O O Si Si Si Si Si O O O O O O Si Si O O O Si Si Si Si O O O O O O Si Si O O O O Hf O O Hf Hf O O Hf O O O O O Hf Hf O O Hf Hf O O Hf O O O O O Hf O O O Hf Hf Hf O O Hf O O O Hf O O O O O O O O Hf O Hf Hf Hf Hf O O O O O O O O Hf Hf Hf Hf O O O O Al Al Al O Al Y O O O O O Al O O O Al O O Y", "tags": "10011111001101001000000010101101100110010001010000011001001111001111100122122122222111111222112121112121222112121222112211221121211122121222111111111111111111111111", "positions_angstrom": [[5.066, 4.719, 9.468], [6.033, 1.217, 6.064], [3.886, 8.082, 8.38], [0.43, 4.576, 11.034], [9.322, 0.647, 12.241], [1.308, 7.935, 9.383], [10.012, 0.781, 9.622], [6.155, 3.526, 9.598], [4.447, 2.524, 7.791], [1.002, 2.716, 5.028], [3.768, 1.086, 12.31], [7.612, 2.038, 11.046], [8.086, 0.843, 7.75], [1.205, 1.029, 11.725], [3.244, 1.565, 8.321], [6.092, 9.52, 7.596], [10.146, 5.857, 11.717], [9.304, 9.105, 7.799], [6.905, 5.936, 5.793], [1.547, 9.244, 5.631], [5.449, 5.414, 8.043], [9.769, 4.477, 8.26], [0.288, 3.91, 7.16], [2.596, 6.413, 5.754], [6.855, 10.122, 12.135], [10.462, 9.365, 5.352], [8.055, 9.683, 9.94], [6.982, 0.121, 6.767], [0.985, 6.807, 13.722], [1.845, 4.432, 11.742], [2.14, 1.703, 5.642], [5.188, 5.676, 10.865], [2.442, 7.033, 13.028], [4.805, 9.402, 8.568], [7.857, 9.764, 5.698], [8.715, 3.472, 9.043], [2.489, 7.176, 11.432], [8.753, 5.523, 7.57], [1.642, 5.239, 5.156], [2.723, 0.78, 11.165], [5.622, 3.816, 5.892], [9.032, 7.354, 5.735], [8.516, 5.862, 6.006], [7.676, 1.008, 12.26], [4.952, 2.414, 6.24], [10.314, 1.486, 11.066], [9.152, 8.893, 6.164], [4.192, 6.049, 5.735], [2.104, 0.169, 5.09], [2.278, 7.878, 5.049], [9.487, 4.816, 5.145], [2.808, 1.724, 9.852], [0.546, 8.909, 11.68], [5.515, 5.344, 6.407], [2.284, 7.912, 8.132], [5.434, 9.387, 10.061], [2.138, 6.531, 7.309], [2.01, 1.713, 7.278], [8.919, 10.368, 8.774], [1.778, 8.491, 10.799], [9.999, 6.709, 13.058], [7.617, 3.504, 10.254], [3.814, 0.082, 8.158], [1.738, 9.137, 7.235], [0.268, 4.94, 9.461], [6.698, 8.814, 16.64], [3.595, 4.259, 9.85], [2.794, 9.733, 10.669], [6.832, 9.112, 10.816], [0.465, 4.179, 5.57], [3.65, 2.209, 5.293], [3.463, 5.828, 13.291], [7.278, 10.405, 22.555], [2.03, 3.394, 22.572], [7.533, 8.633, 18.538], [2.03, 10.398, 22.56], [4.474, 6.891, 22.621], [2.298, 8.517, 18.529], [5.903, 3.394, 21.081], [9.718, 3.398, 22.618], [7.278, 3.401, 22.548], [0.658, 10.399, 21.088], [9.719, 6.901, 22.612], [8.636, 0.829, 16.061], [9.014, 5.902, 14.044], [0.723, 1.536, 17.012], [8.549, 3.706, 18.12], [4.94, 5.073, 14.499], [7.214, 5.165, 18.362], [2.03, 6.901, 22.571], [4.474, 3.389, 22.616], [0.66, 3.4, 21.097], [1.908, 5.143, 18.526], [9.122, 3.313, 15.369], [10.043, 5.149, 20.803], [5.439, 10.452, 17.084], [2.066, 8.646, 20.608], [3.964, 1.26, 17.803], [4.075, 8.834, 17.568], [5.961, 3.602, 18.939], [7.315, 8.648, 20.603], [9.87, 7.026, 17.27], [10.041, 8.65, 20.797], [5.523, 5.214, 16.984], [2.069, 5.151, 20.615], [8.573, 8.649, 22.185], [3.322, 1.641, 22.194], [4.897, 3.176, 17.26], [0.85, 7.009, 18.896], [7.316, 5.156, 20.599], [2.124, 1.698, 18.491], [4.473, 10.391, 22.619], [8.556, 6.775, 18.726], [9.719, 10.399, 22.611], [8.569, 1.649, 22.182], [7.313, 1.65, 20.597], [1.53, 8.678, 16.671], [6.02, 7.027, 18.794], [10.042, 1.652, 20.798], [4.786, 1.642, 20.797], [3.272, 6.558, 18.242], [0.792, 3.34, 18.963], [4.792, 5.145, 20.806], [3.322, 8.641, 22.194], [3.104, 3.624, 18.083], [3.251, 8.753, 15.469], [8.57, 5.149, 22.186], [10.178, 10.193, 16.309], [5.904, 10.395, 21.086], [9.454, 8.214, 15.762], [4.372, 7.064, 15.649], [1.459, 10.336, 18.932], [2.066, 1.654, 20.609], [4.79, 8.643, 20.803], [9.402, 9.108, 18.019], [7.28, 6.9, 22.565], [9.205, 8.182, 13.148], [0.66, 6.9, 21.094], [5.909, 6.895, 21.091], [3.325, 5.142, 22.199], [10.103, 3.284, 17.121], [6.252, 10.211, 18.909], [2.946, 8.444, 13.611], [6.154, 1.73, 16.343], [7.163, 1.546, 13.695], [8.185, 4.775, 15.026], [4.812, 6.888, 17.414], [7.649, 2.14, 15.326], [4.076, 3.44, 15.428], [10.246, 9.66, 12.967], [4.792, 1.889, 13.906], [6.405, 6.202, 13.589], [4.708, 3.82, 12.858], [8.122, 5.915, 16.421], [7.066, 7.641, 11.333], [4.37, 10.351, 15.291], [6.658, 6.02, 11.776], [7.717, 4.708, 11.315], [10.172, 3.08, 11.24], [0.345, 10.193, 14.483], [3.602, 4.673, 11.616], [6.722, 3.825, 14.934], [0.469, 5.158, 17.028], [7.621, 7.752, 14.733]]}, "run_times": ["melt and quench of 2 cells with the learned potential PET-MAD, 64 runs (164 atoms): 2,008 to 5,995 s each on 4 vCPUs (AMD EPYC, Intel Xeon).", "r²SCAN relaxation, 128 runs (164 atoms): 88 to 833 s each on 16 vCPUs (AMD EPYC, Intel Xeon).", "HSE06 single point, 4 runs (164 atoms): 411 to 614 s each on 16 vCPUs (AMD EPYC)."]}